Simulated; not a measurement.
{"formula": "MoSi2", "space_group": "I4/mmm", "property": "the elastic constants, and the bulk, shear and Young's moduli", "method": {"name": "small strains, starting from the crystal as relaxed in LAK", "program": "VASP 6.6.1", "run_in": "LAK", "as_run": ["VASP strained the relaxed crystal, in LAK."], "in_general": "The cell is strained slightly along each independent direction, its atoms are relaxed, and the elastic constants are read from the stresses, in the ground state's own method and magnetic order. The moduli are Hill's means for a dense polycrystal at 0 K. They say how a perfect crystal gives at first, and nothing of when it yields or breaks. Our DFT code, VASP or ABINIT gives the forces and stresses, and our own scripts fit the constants to them. Outside our DFT code they also relax the atoms, and they correct VASP's stress for its cutoff."}, "notes": ["VASP strained the relaxed crystal, in LAK."], "structure": {"cell": {"a": 3.216, "c": 7.848}, "sites": [["Mo", "2a", 0, 0, 0], ["Si", "4e", 0, 0, 0.3352]], "relaxed_in": "LAK", "starting_structure": "a measured one from the Crystallography Open Database"}, "values": {"bulk_modulus_in_GPa": 215, "shear_modulus_in_GPa": 192, "Young's_modulus_in_GPa": 445}, "notes_on_the_results": {"notes": ["Elastic constants in GPa (atoms relaxed under strains of about 2%, x along a and y in the plane of a and b): C₁₁ = 415, C₁₂ = 111, C₁₃ = 88.7, C₃₃ = 535, C₄₄ = 207, C₆₆ = 197.", "A polycrystal, by Hill's mean: bulk modulus 215 GPa, shear modulus 192 GPa, Young's modulus 445 GPa, Poisson's ratio 0.16."]}, "run_times": {"this_calculation": ["The learned potential PET-OMat, finite-difference Hessian to precondition DFT's relaxation, 4 runs (3 atoms): 9 to 12 s each on 4 vCPUs (Intel Xeon), summing to 41 s.", "VASP, LAK relaxation in a fixed cell for the elastic constants, 2 runs (3 atoms, 23×23×23 k-mesh, 2 steps): 7.1 to 10 min each on 32 vCPUs (AMD EPYC).", "VASP, LAK relaxation in a fixed cell for the elastic constants, 2 runs (3 atoms, 23×23×23 k-mesh): 6.9 min (3 steps) and 7.1 min (2 steps) on 16 vCPUs (AMD EPYC).", "Together these used 13 vCPU-hours."]}}